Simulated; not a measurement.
{"formula": "Na3CeEr2S6", "space_group": "C2/m", "property": "refractive index and optical absorption", "method": {"name": "r²SCAN by independent particles, moved to HSE06's gap, without excitons, local fields, phonons or spin–orbit coupling", "program": "our DFT code", "known_error": "We have no test on magnets or with 4f electrons held in the core, and in our tests on 54 other crystals with direct gaps over 1.2 eV, it missed the refractive index measured below the gap by 3% on average."}, "notes": ["Spin–orbit coupling, which is left out, splits a partly filled f shell, and may change the gap and this spectrum markedly.", "The onsets share the error of HSE06's gap. We have no test on such magnets, and in our tests on 44 magnetic insulators of 3d metals HSE06 missed the measured gap by 0.7 eV on average.", "The remaining notes are on the crystal's structure and ground state.", "Er is calculated as trivalent, with its 4f electrons held in the core, so their moment and levels are left out. Its PAW file is pslibrary's, regenerated with an added f projector that was set by agreement with VASP.", "r²SCAN leaves the 4f electron of trivalent Ce at the Fermi level, which can make an insulator a metal. A partly filled 4f shell has several states in r²SCAN, and a calculation can end in one that is up to 0.1 eV per atom above the lowest.", "r²SCAN can choose the wrong magnetic order, or give one to a crystal that really has none."], "caution": "Some of these results are doubtful; see the notes after them.", "structure": {"cell": {"a": 6.948, "b": 12.036, "c": 7.008, "beta": 109.34}, "sites": [["Na", "2a", 0, 0, 0], ["Na", "4g", 0, 0.3339, 0], ["Ce", "2d", 0, 0.5, 0.5], ["Er", "4h", 0, 0.1668, 0.5], ["S", "4i", 0.2308, 0, 0.7296], ["S", "8j", 0.2491, 0.3271, 0.7283]], "relaxed_in": "r²SCAN", "starting_structure": "a calculated one from the Alexandria database"}, "values": {"refractive_index_at_long_wavelengths": 2.05, "electronic_permittivity": 4.22, "refractive_index_at_589_nm": 2.11, "refractive_index_at_589_nm_by_polarisation": {"perpendicular to the ab plane": 2.03, "at 24° from a": 2.14, "at 24° from b": 2.15}, "birefringence_at_long_wavelengths": 0.098, "birefringence_at_589_nm": 0.112, "abbe_number": 26, "onset_of_direct_absorption_at_1_per_μm_eV": 3.11, "onset_above_band_gap_eV": 0.15, "onset_of_direct_absorption_at_10_per_μm_eV": 5.55, "direct_absorption_at_589_nm_per_μm": 0, "efficiency_of_an_ideal_solar_cell_0.5_μm_thick_by_direct_absorption_percent": 2.7}, "ground_state": {"method": "r²SCAN", "program": "our DFT code", "energy_above_hull_meV_per_atom": 7, "magnetic_order_without_the_4f_moments_of_Er": "antiferromagnetic"}, "notes_on_the_results": {"notes": ["Every transition is moved up by 2.10 eV, which makes the least direct gap 2.96 eV, as in HSE06. That is also its band gap.", "The transition across r²SCAN's least direct gap is forbidden or nearly so: its Kane energy 2|p|²/m is under 0.01 eV. The first transition at that point whose mean Kane energy is 1 eV or more lies 2.61 eV higher.", "Some polarisation reaches 1 per μm at 3.06 eV, but from 4.12 to 5.26 eV none does, and only at 5.35 eV do they all. The first polarisation lies at 24° from b and the last nearly perpendicular to the ab plane, 87° apart. In between, the strongest absorption falls back to 0.15 per μm, at 4.62 eV.", "Up to 10 eV, the mean ε₂, smoothed by 0.1 eV, has peaks of 6.8 at 6.3 eV and 9.1 at 9.0 eV.", "Sunlight (AM1.5G) offers 2.1 mA/cm² above the band gap of 2.96 eV, of which a film 500 nm thick on a mirror, with no reflection at its front, absorbs 1.1. With only the radiative loss of a perfect absorber with that gap, a film's efficiency would be 2.7%. That is as uncertain as the absorption near the edge.", "The shift exceeds the gap that it corrects, so the strength of the absorption near the edge is uncertain. Where that absorption is strong, the index is uncertain too, even at long wavelengths. In a magnet one shift for all transitions is crude, and those within an ion's own shell, which colour many such crystals, are missing. The 4f electrons of Er are held in the core, so every transition from or to them is missing, and the real crystal can absorb light below these onsets. r²SCAN misplaces the f levels of Ce, so the transitions from or to them are unreliable.", "A weaker band lies below the main absorption, and the onset at 1 per μm may be either's.", "The remaining notes are on the crystal's structure and ground state.", "Beside the open 4f shell of trivalent Ce, the gap in r²SCAN usually opens at the 4f levels, and one of this size was typically a third of HSE06's in our tests."]}, "run_times": {"this_property": ["Our DFT code, HSE06 single point with band energies (24 atoms, 18 k-points, bands at 7 k-points, spin-polarised): 16 min on 32 vCPUs (Intel Xeon).", "Our DFT code, r²SCAN single point with independent-particle optics, 2 runs (24 atoms, 90 k-points, spin-polarised): 2.1 min (1 k-point for the optics, 79 empty bands) and 1.7 h (147 empty bands, k·p interpolation between the k-points) on 16 vCPUs (Intel Xeon).", "Together these used 36 vCPU-hours."]}}